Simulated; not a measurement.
{"formula": "Na4Ce3PuS8", "space_group": "R-3m", "property": "a calculation that gave no result", "of": {"calculation": "the phonons' Boltzmann equation", "settings": {"functional": "r2SCAN", "temperature": 300, "grain": 100}}, "method": {"name": "the phonons' Boltzmann equation, for the crystal as relaxed in r²SCAN", "program": "dft"}, "notes": ["The remaining notes are on the crystal's structure and ground state.", "r²SCAN leaves the 4f electron of trivalent Ce at the Fermi level, which can make an insulator a metal. A partly filled 4f shell has several states in r²SCAN, and a calculation can end in one that is up to 0.1 eV per atom above the lowest.", "A partly filled 5f shell has several states in r²SCAN, and a calculation can end in one that is up to 0.1 eV per atom above the lowest, with another gap and another ranking of the magnetic orders.", "r²SCAN puts the filled 5f levels of plutonium too high and the empty ones too low, so the real gap may be much wider than r²SCAN's.", "r²SCAN can choose the wrong magnetic order, or give one to a crystal that really has none."], "caution": "The crystal's structure or ground state is in some doubt; see the notes after the results.", "structure": {"cell": {"a": 8.307, "c": 19.788}, "sites": [["Na", "3a", 0, 0, 0], ["Na", "9e", 0.5, 0, 0], ["Ce", "9d", 0.5, 0, 0.5], ["Pu", "3b", 0, 0, 0.5], ["S", "6c", 0, 0, 0.2454], ["S", "18h", 0.1651, 0.8349, 0.5776]], "relaxed_in": "r²SCAN", "starting_structure": "a calculated one from the Alexandria database"}, "ground_state": {"method": "r²SCAN", "program": "dft", "energy_above_hull_meV_per_atom": 0, "magnetic_order": "antiferromagnetic"}, "notes_on_the_results": {"notes": ["The conductivity isn't settled, since the calculation of too many of the first displaced supercells failed.", "The remaining notes are on the crystal's structure and ground state.", "The ground state's moments on plutonium are the spins alone, without the orbital moments that spin–orbit coupling brings. The real moments on plutonium, and their order, may be quite different, or they may vanish.", "The ground state's band edges weren't searched for again with spin–orbit coupling, so its gap with that may be too wide."]}, "run_times": {"this_calculation": ["Drawing of randomly displaced supercells: 2 s on 4 vCPUs (AMD EPYC).", "r²SCAN single point, with its SCF unconverged, 4 runs (160 atoms, 2×2×2 k-mesh, spin-polarised): 86 min to 3.7 h each on 32 vCPUs, summing to 10 h.", "r²SCAN single point, with its SCF unconverged, 4 runs (96 atoms, 12 k-points, spin-polarised): 60 min to 3.4 h each on 16 vCPUs, summing to 8.1 h.", "r²SCAN single point, out of memory, 4 runs (spin-polarised): from 1 s (96 atoms, 12 k-points) to 2 s (160 atoms, 2×2×2 k-mesh) on 32 vCPUs, summing to 6 s.", "Together these used 454 vCPU-hours."]}}